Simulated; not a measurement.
{"property": "core-level binding energies and their shifts (XPS)", "surface": "bare NiSi(010), in the setting Pnma, whose b is the shortest axis", "species": "SiCl2 (silicon dichloride), after a reaction on the surface. It is split into ClSi (bonded to the surface's Ni and Si) and Cl (bonded to the surface's Si). Within the adsorbate 1 Si–Cl bond opened.", "structure_from": "r²SCAN+rVV10 in our DFT code relaxed it, after a search with a learned potential. That search was for the whole adsorbate and met this product on the way, so other products may lie lower, and the barrier to it wasn't calculated. In that functional it lies at -3.53 eV from the clean slab and the free adsorbate.", "series": ["Core levels of the products of the adsorption of SiCl2 on bare silicides and aluminides, changing the compound"], "slab": "The slab was cut from the bulk crystal, with 5 atomic layers. The lowest 2 are held at the bulk's places. Here its cell has 40 Ni, 41 Si and 2 Cl in all, on 1.13 nm², which makes 0.89 of the added species per nm². This five-layer slab takes a (1×2) distortion of up to 0.5 Å, which is calculated and not a measured one, and an adsorbate can change it. The clean face is metastable, as a rearranged form of a slab of 80 atoms lies about 0.1 eV lower in r²SCAN+rVV10.", "definition": "A binding energy is the energy that takes one electron out of that atom's core shell, with the other electrons relaxed and the nuclei held, as in the main line of an X-ray photoelectron spectrum (XPS). It counts from the Fermi level. For a shift from a gas, the clean face's work function is added. A shift is this line less the other, so that a positive one is a higher binding energy. Its initial-state part is the change in the depth of the shell's Kohn–Sham level without a hole, and its final-state part is the rest, which is negative where the hole is better screened. Satellites, multiplets and vibrations are left out.", "method": "Plane-wave PAW DFT in VASP 6.6.1, in r²SCAN, RPBE and PBEsol, all on that one structure, with a cutoff of 450 eV, real-space projectors, Gaussian smearing of 0.15 eV, a shifted 3×3 mesh, and the Coulomb kernel cut off across the vacuum. The PAW files are Ni, Si_GW and Cl_GW. Each energy is the difference of two self-consistent total energies, with and without the hole (ΔSCF). The hole is spherical and has no spin, and the rest of the core is frozen. The runs have no spin. The electron goes to the Fermi level. Our own classical correction, for a charge and its mirror image with the calculated dipole, takes out the repulsion of the hole's periodic images. Charges are Bader's, from critic2, and count the hole's own. They're only a rough guide to a shift, since a hole makes its atom's basin swell, and the border between two atoms of one element moves easily. So a species' gain of Bader electrons overstates what the hole draws from the slab, most of all where its atom is bonded to the surface. A bond here is a distance within about 0.4 Å of the sum of two covalent radii.", "scale": "The calculation gives only differences, so each functional is made to match one measured line of each element, which no shift depends on: Si 2p3/2 at 107.1 eV in SiH4 gas (our estimate from the 107.3 eV that Ozaki et al., 2016 give for Si 2p, which we take for the doublet's centre); Cl 2p3/2 at 207.39 eV in HCl gas (as given by Beach, 1985); Ni 2p3/2 at 852.8 eV from the Fermi level in NiAl (as given by Hsu et al., 1988).", "known_errors": "Our lab check was on faces of metals, clean and with atoms or small molecules. r²SCAN missed 19 measured shifts of the substrate's own top atoms by 0.07 eV on average, or 20% of their mean size (RPBE by 0.06 eV and PBEsol by 0.06 eV), and by 0.1 at most, and had the right sign in 15 of the 15 of 0.2 eV or more. It missed 34 binding energies by 0.20 eV on average, or 0.05% (RPBE by 0.26 eV and PBEsol by 0.27 eV), and by 0.7 at most. In a change of those from one species or surface to another it missed by 0.29 eV, or 23% of the changes' mean size. That met our own marks. It had no case like this one, with such a species on this sort of substrate, so these values' errors may be larger. The scale of Ni is set in a metallic crystal, and carries over to other materials less well. On such scales r²SCAN's binding energies of gases were off from measurements by -0.1 to +0.1 eV for Sn, -1.2 to -0.3 eV for Ti, -1.1 to -0.3 eV for Cr, +0.3 to +0.4 eV for Fe and +0.2 to +0.9 eV for Co (at most 0.3%), and no other element was tested. A distance between such a line and another element's has that error too, and shifts between like compounds should be surer. On the molecules by which we chose the PAW files, r²SCAN's shifts differed on average from those of all-electron PySCF, whose whole core relaxes, by 0.18 eV for Si (7%; 6 molecules; 0.11 eV in the final-state part alone), 0.09 eV for Cl (3%; 7 molecules; 0.03 eV in the final-state part alone) and 0.08 eV for Ni (8%; 3 molecules; 0.23 eV in the final-state part alone). In tests on Al, Cu or Ru, a line moved by 0.02 eV on average and 0.07 at most with the holes twice as far apart, at the same coverage (6 holes, in PBEsol); by 0.01 eV on average and 0.02 at most with a finer k-mesh (6 holes, in PBEsol); by 0.04 eV on average and 0.14 at most with a cutoff of 600 eV and exact projectors (6 holes, in r²SCAN). At the top of a tall species the holes' distance moved one by 0.11 eV. No thicker slab of a metal was tested. No shift of a surface species from a free molecule was checked against measurements, and such a one also has the error of the face's vacuum level. The lines are for this coverage, and include the field of the species in the other cells. In three PBEsol tests outside metals, a quarter of the coverage moved a line by 0.14 to 0.37 eV, or 14 to 27% of the species' change to the vacuum level. A line also depends on its structure: bonds 0.02 Å shorter moved one molecule's Hf 4f by 0.22 eV.", "substrate": {"about": "Its own lines are of a hole in a supercell of 96 atoms of the bulk crystal, at the slab's calculated lattice. The scales' crystals have lattices of their own, so even a pure metal's line can differ a little from the one that sets its scale.", "binding_energy_eV": {"Ni 2p3/2": {"r²SCAN": 853.74, "RPBE": 853.68, "PBEsol": 853.66}, "Si 2p3/2": {"r²SCAN": 99.57, "RPBE": 99.68, "PBEsol": 99.77}}, "clean_face's_work_function_eV": {"r²SCAN": 4.72, "RPBE": 4.54, "PBEsol": 4.73}, "work_function_with_the_species_in_r²SCAN_eV": 5.18}, "lines": [{"line": "Si 2p3/2", "atom": "Si1", "which_is": "Si in ClSi, bonded to Cl, and to Ni and 2 Si of the surface", "atoms_like_it_with_itself": 1, "bond_lengths_ang": {"Cl": [2.07], "surface Ni": [2.35], "surface Si": [2.39, 2.41]}, "height_over_the_clean_face's_outermost_heavy_atom_ang": 1.2, "binding_energy_eV": {"r²SCAN": 99.75, "RPBE": 99.8, "PBEsol": 99.9}, "shifts": [{"from": "the substrate's own line", "eV": {"r²SCAN": 0.18, "RPBE": 0.12, "PBEsol": 0.14}, "initial-state_part_in_r²SCAN_eV": 0.21, "final-state_part_in_r²SCAN_eV": -0.03}, {"from": "free SiCl2's Si bonded to 2 Cl", "eV": {"r²SCAN": -4.76, "RPBE": -4.73, "PBEsol": -4.6}, "initial-state_part_in_r²SCAN_eV": -0.84, "final-state_part_in_r²SCAN_eV": -3.92}], "in_r²SCAN": {"bader_charge_without_and_with_the_hole_e": [0.88, -0.11], "species'_gain_of_bader_electrons_with_the_hole": 1.77, "correction_for_the_hole's_images_already_included_eV": 0.0}}, {"line": "Cl 2p3/2", "atom": "Cl2", "which_is": "Cl, bonded to Si of the surface", "atoms_like_it_with_itself": 1, "bond_lengths_ang": {"surface Si": [2.09]}, "height_over_the_clean_face's_outermost_heavy_atom_ang": 2.0, "binding_energy_eV": {"r²SCAN": 198.6, "RPBE": 198.61, "PBEsol": 198.62}, "shifts": [{"from": "free SiCl2's Cl bonded to Si", "eV": {"r²SCAN": -2.82, "RPBE": -2.92, "PBEsol": -2.79}, "initial-state_part_in_r²SCAN_eV": -0.33, "final-state_part_in_r²SCAN_eV": -2.49}], "in_r²SCAN": {"bader_charge_without_and_with_the_hole_e": [-0.76, -0.08], "species'_gain_of_bader_electrons_with_the_hole": 0.44, "correction_for_the_hole's_images_already_included_eV": -0.02}}, {"line": "Cl 2p3/2", "atom": "Cl3", "which_is": "Cl in ClSi, bonded to Si", "atoms_like_it_with_itself": 1, "bond_lengths_ang": {"Si": [2.07]}, "height_over_the_clean_face's_outermost_heavy_atom_ang": 3.3, "binding_energy_eV": {"r²SCAN": 198.52, "RPBE": 198.56, "PBEsol": 198.55}, "shifts": [{"from": "free SiCl2's Cl bonded to Si", "eV": {"r²SCAN": -2.89, "RPBE": -2.96, "PBEsol": -2.87}, "initial-state_part_in_r²SCAN_eV": -0.54, "final-state_part_in_r²SCAN_eV": -2.35}], "in_r²SCAN": {"bader_charge_without_and_with_the_hole_e": [-0.74, -0.07], "species'_gain_of_bader_electrons_with_the_hole": 0.86, "correction_for_the_hole's_images_already_included_eV": -0.07}}, {"line": "Ni 2p3/2", "atom": "Ni4", "which_is": "surface Ni bonded to 4 Si, and to Si of the species", "atoms_like_it_with_itself": 1, "bond_lengths_ang": {"Si": [2.24, 2.27, 2.29, 2.35], "species Si": [2.35]}, "height_over_the_clean_face's_outermost_heavy_atom_ang": 0.0, "binding_energy_eV": {"r²SCAN": 853.32, "RPBE": 853.26, "PBEsol": 853.24}, "shifts": [{"from": "the substrate's own line", "eV": {"r²SCAN": -0.42, "RPBE": -0.42, "PBEsol": -0.43}, "initial-state_part_in_r²SCAN_eV": -0.53, "final-state_part_in_r²SCAN_eV": 0.11}], "in_r²SCAN": {"bader_charge_without_and_with_the_hole_e": [-0.56, -0.19], "correction_for_the_hole's_images_already_included_eV": 0.0}}, {"line": "Si 2p3/2", "atom": "Si5", "which_is": "surface Si bonded to 4 Ni and Si, and to Si of the species", "atoms_like_it_with_itself": 2, "bond_lengths_ang": {"Ni": [2.27, 2.37, 2.44, 2.47], "Si": [2.55], "species Si": [2.39]}, "height_over_the_clean_face's_outermost_heavy_atom_ang": 0.2, "binding_energy_eV": {"r²SCAN": 98.97, "RPBE": 99.09, "PBEsol": 99.22}, "shifts": [{"from": "the substrate's own line", "eV": {"r²SCAN": -0.59, "RPBE": -0.59, "PBEsol": -0.54}, "initial-state_part_in_r²SCAN_eV": -0.49, "final-state_part_in_r²SCAN_eV": -0.1}], "in_r²SCAN": {"bader_charge_without_and_with_the_hole_e": [0.21, -0.65], "correction_for_the_hole's_images_already_included_eV": 0.0}}, {"line": "Si 2p3/2", "atom": "Si6", "which_is": "surface Si bonded to 4 Ni and Si, and to Cl of the species", "atoms_like_it_with_itself": 1, "bond_lengths_ang": {"Ni": [2.24, 2.34, 2.41, 2.49], "Si": [2.51], "species Cl": [2.09]}, "height_over_the_clean_face's_outermost_heavy_atom_ang": 0.2, "binding_energy_eV": {"r²SCAN": 99.95, "RPBE": 100.0, "PBEsol": 100.1}, "shifts": [{"from": "the substrate's own line", "eV": {"r²SCAN": 0.38, "RPBE": 0.33, "PBEsol": 0.33}, "initial-state_part_in_r²SCAN_eV": 0.3, "final-state_part_in_r²SCAN_eV": 0.08}], "in_r²SCAN": {"bader_charge_without_and_with_the_hole_e": [0.96, 0.16], "correction_for_the_hole's_images_already_included_eV": 0.0}}], "agreement_of_the_functionals": {"shifts_whose_sign_they_agree_on": 7, "shifts_whose_sign_they_disagree_on": 0, "their_mean_span": "0.08 eV, or 5% of the shifts' mean size"}, "clean_face's_top_atoms'_binding_energies_in_r²SCAN_eV": ["Si bonded to 4 Ni and Si, 0.0 Å deep: 98.99", "Ni bonded to 4 Si, 0.0 Å deep: 852.90", "Si bonded to 5 Ni, 0.0 Å deep: 99.49", "Ni bonded to 5 Si, 0.1 Å deep: 852.82", "Ni bonded to 6 Si, 1.4 Å deep: 853.49", "Si bonded to 6 Ni and Si, 1.7 Å deep: 99.35", "Ni bonded to 6 Si, 2.0 Å deep: 853.55"], "structure": {"about": "In Å, with z along the outward normal. The atoms with lines are numbered, and the rest of the species and the slab's nearest atoms follow.", "cell_ang": [[10.179, 0.0, 0.0], [0.0, 11.095, 0.0], [0.0, 0.0, 20.0]], "atoms": ["Si1 0.00 0.00 0.00", "Cl2 3.44 0.45 0.81", "Cl3 0.09 -0.21 2.06", "Ni4 1.13 -1.67 -1.20", "Si5 0.27 2.12 -1.05", "Si6 2.95 -0.38 -1.05", "Si -0.39 -1.04 -2.77", "Ni -1.38 3.68 -1.20", "Si 2.15 -2.85 -2.88", "Ni 3.76 -2.55 -1.35", "Si 0.54 -3.95 -1.23", "Ni 1.18 4.30 -1.33", "Ni 3.83 1.19 -2.65", "Si -2.11 -0.35 -1.10", "Ni -1.22 1.19 -2.73", "Ni 1.30 0.57 -2.67", "Si 4.77 -0.99 -2.67", "Si 2.16 2.74 -2.66", "Ni -1.32 -2.63 -1.27", "Si -0.39 4.65 -2.90", "Ni 1.22 -1.47 -4.46", "Si 2.91 0.05 -4.44", "Si 5.44 2.25 -1.28", "Si 0.37 1.73 -4.44", "Si -2.80 2.81 -2.70"]}, "run_times": ["the ground state of a slab in VASP, in PBEsol and then RPBE and then r²SCAN (83 atoms): 1,547 s on 16 vCPUs (Intel Xeon).", "a core hole of a slab in VASP, in PBEsol and then RPBE and then r²SCAN, 6 runs (83 atoms): 1,196 to 3,608 s each on 16 vCPUs (AMD EPYC)."]}